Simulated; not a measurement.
{"property": "formation energy and charge levels of a defect in a 2D semiconductor or insulator", "host": "monolayer HfSe₂ (1T)", "formula": "HfSe2", "defect": "Hf on a site of Se beside a vacancy on a site of Se across the layer", "symbol": "Hf_Se–v_Se(across)", "series": ["Atoms on a site of Se, beside a vacancy on a site of Se across the layer, in monolayer HfSe₂, with what is put in changing", "Monolayers with Hf on the site of an anion beside a vacancy on the site of an anion across the layer, with the host changing"], "method": "Plane-wave PAW DFT in our DFT code, on a free-standing monolayer that repeats only in its plane, with no symmetry and no vibrations. r²SCAN+rVV10 made 103 rough relaxations in a cell of 36 sites at one k-point, from different sites, remade bonds, random moves and net spins, and from the lowest neutral shapes among 120 relaxations in a learned potential. The search had no starts from the learned potential PET-MAD. In 3,051 other cases its starts gave a neutral form over 0.1 eV (4% of a typical gap) below the other first starts' in 1.0%, and such a form of another defect in 2.4%. That test covered only neutral states. r²SCAN+rVV10 relaxed the lowest few at each charge in the main cell of 108 sites at Γ, and HSE06, which has no dispersion here, relaxed the lowest few of those, and each charge's shape at the next. r²SCAN+rVV10 also tried HSE06's lowest. rev-vdW-DF2 relaxed only r²SCAN+rVV10's lowest, or failing that HSE06's. Each of these three functionals has its own lattice, which is held. Forces were brought under 0.025 eV/Å. The charges from −2 to +2 were tried. The screened hybrid is a single point on HSE06's structure. It is r²SCAN with a share of exact exchange that follows the sheet's calculated screening, from 8% at short range to 100% at long range. Spin–orbit coupling is only in the values that name it, which are single points with any moment along the normal. Each listed charge's lowest state in the main cell was tested by our DFT code's search for lower electronic states. A charged cell is corrected to a lone defect by our own form of the dielectric-slab correction (after Komsa and others, Phys. Rev. X 4, 031044), with r²SCAN+rVV10's static polarisabilities and the far atoms' potentials.", "lab_check_and_known_error": "This kind missed its lab check for levels, sites and ionisation energies, and passed it for the type of doping. The levels were measured by tunnelling in Mo and W dichalcogenides on substrates, while these sheets are free, and are themselves uncertain by 0.1 to 0.35 eV. With spin–orbit shifts added, HSE06's one-electron levels missed 21 measured depths by 0.30 eV on average (14% of the gap, against a mark of 10%), mostly by being shallower, and ordered 87% of clearly different pairs rightly. Its charge transition levels missed 12 by 0.29 eV (15%), the screened hybrid's by 0.27 (14%), and both ordered only 55% rightly. HSE06 had the measured type of doping in 24 of 26 cases, and the site, shape or spin in 10 of 14, some of them measured on thicker crystals, and two hosts' ionisation energies missed by 3% on average. Before doubtful measurements were set aside those were 25 of 29, 10 of 15 and, for three hosts, 6%. No formation energy was checked against a measurement. In r²SCAN+rVV10, and mostly in Mo and W dichalcogenides, a cell about twice as large moved formation energies and levels by 0.02 eV on average (under 1% of the mean energy or gap), though a shallow carrier's can move by 0.2. In that functional VASP repeated 49 formation energies to 0.02 eV on average (0.7% of their mean size), and 99 levels to under 0.01 eV (0.3% of the gap). In 59 cases from across this kind, a search with three times the starts found an HSE06 state that was over 0.1 eV lower (4% of a typical gap) at 10 of 195 charges, by up to 0.85 eV, though at none in a Mo or W dichalcogenide.", "definitions": "A defect counts as named while its guests stay near their sites and no other atom leaves its own by most of a bond. Other defects of the same atoms, such as swaps, weren't searched in full. Charge transition levels are thermodynamic, between the lowest shapes and spins found at each charge, and include the weakly screened energy of charging a sheet in vacuum. Of the band gaps, only the screened hybrid's and G₀W₀'s have that energy too, so a level just beyond another method's edge (a negative depth) can be inside a free sheet's gap. The screened hybrid's depths can be a few tenths of an eV too large, as its gap is mostly wider than G₀W₀'s and lacks spin–orbit coupling. A substrate or a dielectric would narrow the gap, and make donors and acceptors shallower. A carrier spreads over the cell if its mean weight on the outer half of the atoms is over 60% of that on all. A charge that is only such a carrier isn't counted, and a method that doesn't hold a charge has no value for its levels. A defect that is positive at mid-gap acts as a donor, and one that is negative as an acceptor, while a neutral one may still be a deep trap. There two charges are given where a level lies within 0.1 eV, and a neutral defect's spread carrier counts as given up. The screening length is 2π times the in-plane polarisability. One-electron levels are Kohn–Sham eigenvalues above that method's valence band, aligned by the far atoms with no charge correction. They're among the ten bands on either side of the last filled one, less those that spread over the cell. Without spin or spin–orbit coupling each holds two electrons. HSE06's solid reservoirs have r²SCAN+rVV10's cells, which are scaled to its own minimum unless they hold layers, chains or molecules. In a limit that is rich in one of the host's elements, the monolayer sets the other's, and no further compound is considered. A method in which the monolayer is unstable against its elements has no such limits. Heights count from the bent sheet, and nearest atoms are in Å from the defect's middle, with z along the normal. Moments are Hirshfeld's. A small v is a vacancy.", "notes": ["Hf_Se–v_Se(across)(+2) has another spin within 0.05 eV in HSE06, so its spin is undecided.", "Hf_Se–v_Se(across)(+1) has another spin within 0.05 eV in HSE06, so its spin is undecided.", "Hf_Se–v_Se(across)(0) is counted, in r²SCAN+rVV10 and the runs that start from it, with a net spin of 2 μB.", "In HSE06 the level to the charge -2 lies well inside the conduction band, and isn't listed.", "The charge +3 wasn't tried, and may be stable too.", "In the screened hybrid the charge -1 is stable over less than 0.15 eV, which is within the method's error."], "host_values": {"lattice_constants_Å": {"HSE06": [3.771], "r²SCAN+rVV10": [3.755], "rev-vdW-DF2": [3.75]}, "bonds_in_HSE06_Å": {"Hf–Se": [2.68]}, "band_gap_eV": {"HSE06": 1.36, "screened hybrid": 2.06, "r²SCAN+rVV10": 0.95, "rev-vdW-DF2": 0.57, "r²SCAN+rVV10 with spin–orbit coupling": 0.78, "G₀W₀ from r²SCAN, on HSE06's structure": 2.03}, "valence_band_from_the_vacuum_eV": {"HSE06": -6.14, "screened hybrid": -6.49, "r²SCAN+rVV10": -5.9, "rev-vdW-DF2": -5.69, "r²SCAN+rVV10 with spin–orbit coupling": -5.71}, "static_screening_length_in_r²SCAN+rVV10_Å": 133.8, "formation_energy_eV_per_formula_unit": {"HSE06": -4.65, "r²SCAN+rVV10": -4.4, "rev-vdW-DF2": -3.82}}, "formation_energy_when_neutral_eV": {"caution": "Some of these results are doubtful; see the notes after them.", "from hcp Hf and solid Se (P3_121)": {"HSE06": 8.86, "r²SCAN+rVV10": 8.86, "rev-vdW-DF2": 7.67}, "Hf-rich": {"HSE06": 4.21, "r²SCAN+rVV10": 4.45, "rev-vdW-DF2": 3.85}, "Se-rich": {"HSE06": 13.5, "r²SCAN+rVV10": 13.26, "rev-vdW-DF2": 11.5}, "notes_on_the_results": {"caution": ["The defect overlaps its images, so this value depends on the cell's size. In r²SCAN+rVV10 it moves by +0.32 eV from Γ to the zone's boundary. In r²SCAN+rVV10 and rev-vdW-DF2 a carrier spreads over the cell, unlike in HSE06. At the charge 0, r²SCAN+rVV10 has another shape or spin than HSE06, and rev-vdW-DF2 starts from that."]}}, "energy_to_part_it_into_its_two_neutral_defects_eV": {"HSE06": 0.05, "r²SCAN+rVV10": -0.09, "rev-vdW-DF2": -0.4}, "charge_with_the_Fermi_level_at_mid_gap": {"HSE06": "+2", "screened hybrid": "+2", "r²SCAN+rVV10": "+2 or +1", "rev-vdW-DF2": "+1"}, "charges_stable_within_the_gap": {"HSE06": [2, 1, 0], "screened hybrid": [2, 1, 0, -1]}, "charge_transition_levels": [{"transition": "(+2/+1)", "from_the_vacuum_eV": {"HSE06": -5.35, "screened hybrid": -5.36, "r²SCAN+rVV10": -5.45, "rev-vdW-DF2": -5.7, "r²SCAN+rVV10 with spin–orbit coupling": -5.43}, "above_the_valence_band_eV": {"HSE06": 0.78, "screened hybrid": 1.13, "r²SCAN+rVV10": 0.45, "rev-vdW-DF2": 0.0, "r²SCAN+rVV10 with spin–orbit coupling": 0.28}, "below_the_conduction_band_eV": {"HSE06": 0.58, "screened hybrid": 0.92, "r²SCAN+rVV10": 0.5, "rev-vdW-DF2": 0.57, "r²SCAN+rVV10 with spin–orbit coupling": 0.5}}, {"transition": "(+1/0)", "caution": "Some of these results are doubtful; see the notes after them.", "from_the_vacuum_eV": {"HSE06": -5.07, "screened hybrid": -5.07, "r²SCAN+rVV10": -5.15, "rev-vdW-DF2": -5.32, "r²SCAN+rVV10 with spin–orbit coupling": -5.13}, "above_the_valence_band_eV": {"HSE06": 1.06, "screened hybrid": 1.43, "r²SCAN+rVV10": 0.75, "rev-vdW-DF2": 0.38, "r²SCAN+rVV10 with spin–orbit coupling": 0.58}, "below_the_conduction_band_eV": {"HSE06": 0.3, "screened hybrid": 0.63, "r²SCAN+rVV10": 0.2, "rev-vdW-DF2": 0.19, "r²SCAN+rVV10 with spin–orbit coupling": 0.2}, "notes_on_the_results": {"caution": ["In r²SCAN+rVV10, rev-vdW-DF2 and r²SCAN+rVV10 with spin–orbit coupling a carrier spreads over the cell, unlike in HSE06. At the charge 0, r²SCAN+rVV10 has another shape or spin than HSE06, and rev-vdW-DF2 starts from that."]}}, {"transition": "(0/-1)", "caution": "Some of these results are doubtful; see the notes after them.", "from_the_vacuum_eV": {"HSE06": -4.46, "screened hybrid": -4.51}, "above_the_valence_band_eV": {"HSE06": 1.68, "screened hybrid": 1.98}, "below_the_conduction_band_eV": {"HSE06": -0.32, "screened hybrid": 0.07}, "notes_on_the_results": {"caution": ["At the charge 0, r²SCAN+rVV10 has another shape or spin than HSE06, and rev-vdW-DF2 starts from that. At the charge -1 the carrier is lower when spread over the cell in HSE06, where a higher state that holds it is counted."]}}], "agreement_of_the_methods": "HSE06, r²SCAN+rVV10 and rev-vdW-DF2 agree on the sign of the formation energy from the elements, and span 1.19 eV, or 13% of the largest. HSE06, screened hybrid, r²SCAN+rVV10 and rev-vdW-DF2 disagree on its charge at mid-gap, though a level lies close to there. From the vacuum, the 4 functionals' (+2/+1) levels span 0.35 eV, or 26% of HSE06's gap. From the vacuum, the 4 functionals' (+1/0) levels span 0.25 eV, or 18% of HSE06's gap. From the vacuum, the 2 functionals' (0/-1) levels span 0.05 eV, or 4% of HSE06's gap.", "states": [{"charge": 2, "method": "HSE06", "net_spin_μB": 2, "structure": "One Hf lies 0.31 Å outwards and 1.30 Å sideways from a site of Se, with 2 Se at 2.65 Å and 4 Hf at 2.88 (×2), 3.53 and 3.97 Å. A site of Se is empty, and around it Hf–Hf is 3.97 and 4.03 (×2) Å, against 3.77 Å in the perfect sheet. The two sites are 3.80 Å apart. The sheet bends by 0.1 Å across the cell.", "largest_moments_μB": ["Hf 0.92", "Hf 0.29", "Hf 0.29", "Se 0.05", "Se 0.05"], "Bader_charges_e": ["Hf +0.48"], "one_electron_levels_in_the_gap_eV": {"HSE06": ["0.28: up, filled, 67% on Hf, 33% on Se", "0.62: up, filled, 64% on Hf, 36% on Se", "0.57: down, filled, 68% on Hf, 32% on Se"], "r²SCAN+rVV10 with spin–orbit coupling": ["0.05: filled", "0.30: filled", "0.37: filled"]}, "charge_correction_eV": 1.92, "nearest_atoms": ["Hf 0.12 -0.07 1.80", "Hf 0.87 1.79 -0.27", "Hf -1.11 -1.65 -0.27", "Se 0.77 -2.63 1.62", "Se 2.66 0.65 1.62", "Hf -2.88 1.66 -0.14", "Hf 2.88 -1.66 0.27", "Se 2.73 -3.64 -1.46", "Se 4.52 -0.55 -1.46", "Se 0.83 3.74 1.42", "Se -2.83 -2.59 1.42", "Se -4.66 0.55 1.46", "Se -2.81 3.76 1.46", "Se -2.89 -0.49 -1.75", "Se -1.02 2.75 -1.75", "Se 2.85 2.73 -1.68", "Se -0.95 -3.83 -1.68"], "next_states_found": [{"higher_by_eV": {"HSE06": 0.04}, "net_spin_μB": 0, "structure": "One Hf lies 0.32 Å outwards and 1.34 Å sideways from a site of Se, with 2 Se at 2.62 Å and 4 Hf at 2.89 (×2), 3.52 and 4.02 Å. A site of Se is empty, and around it Hf–Hf is 3.96 and 3.99 (×2) Å, against 3.77 Å in the perfect sheet. The two sites are 3.80 Å apart. The sheet bends by 0.2 Å across the cell. Its moments are opposed (a broken-symmetry state), so this isn't a true gap between multiplets."}, {"higher_by_eV": {"HSE06": 0.12}, "net_spin_μB": 0, "structure": "One Hf lies 0.38 Å beyond the sheet's outer plane of atoms, with 2 Se at 2.58 Å and 3 Hf at 2.93 (×2) and 3.45 Å. A site of Se is empty, and around it Hf–Hf is 3.90 (×2) and 3.97 Å, against 3.77 Å in the perfect sheet. A site of Se is empty, and around it Hf–Hf is 3.96 (×2) and 3.97 Å, against 3.77 Å in the perfect sheet. The two sites are 3.80 Å apart. The sheet bends by 0.1 Å across the cell."}]}, {"charge": 1, "method": "HSE06", "net_spin_μB": 1, "structure": "One Hf lies 0.31 Å outwards and 1.34 Å sideways from a site of Se, with 2 Se at 2.64 Å and 4 Hf at 2.85 (×2), 3.47 and 3.96 Å. A site of Se is empty, and around it Hf–Hf is 3.94 and 4.00 (×2) Å, against 3.77 Å in the perfect sheet. The two sites are 3.80 Å apart. The sheet bends by 0.1 Å across the cell.", "largest_moments_μB": ["Hf 0.66", "Hf 0.26", "Hf 0.22", "Hf -0.07"], "Bader_charges_e": ["Hf +0.42"], "one_electron_levels_in_the_gap_eV": {"HSE06": ["0.00: up, filled, 70% on Hf, 30% on Se", "0.31: up, filled, 68% on Hf, 32% on Se", "0.69: up, filled, 65% on Hf, 35% on Se", "0.49: down, filled, 68% on Hf, 32% on Se", "1.02: down, filled, 65% on Hf, 35% on Se"], "r²SCAN+rVV10 with spin–orbit coupling": ["0.03: filled", "0.25: filled", "0.36: filled", "0.69: filled"]}, "charge_correction_eV": 0.54, "nearest_atoms": ["Hf 0.14 -0.09 1.82", "Se 0.74 -2.65 1.62", "Se 2.66 0.69 1.63", "Hf -1.10 -1.64 -0.22", "Hf 0.86 1.78 -0.22", "Hf -2.86 1.65 -0.11", "Hf 2.86 -1.65 0.33", "Se 2.75 -3.62 -1.45", "Se 4.52 -0.57 -1.45", "Se 0.82 3.76 1.45", "Se -2.84 -2.59 1.45", "Se -4.68 0.56 1.48", "Se -2.82 3.77 1.48", "Se -2.90 -0.50 -1.72", "Se -1.02 2.76 -1.73", "Se 2.81 2.73 -1.68", "Se -0.97 -3.81 -1.69"], "next_states_found": [{"higher_by_eV": {"HSE06": 0.04}, "net_spin_μB": 3, "structure": "One Hf lies 0.29 Å outwards and 1.32 Å sideways from a site of Se, with 2 Se at 2.65 Å and 4 Hf at 2.87 (×2), 3.49 and 3.96 Å. A site of Se is empty, and around it Hf–Hf is 3.97 and 4.00 (×2) Å, against 3.77 Å in the perfect sheet. The two sites are 3.80 Å apart. The sheet bends by 0.1 Å across the cell."}, {"higher_by_eV": {"HSE06": 0.23}, "net_spin_μB": 1, "structure": "One Hf lies 0.63 Å beyond the sheet's outer plane of atoms, in a hollow, with 2 Se at 2.59 Å and 3 Hf at 2.81, 2.97 and 3.55 Å. A site of Se is empty, and around it Hf–Hf is 3.39, 3.77 and 4.03 Å, against 3.77 Å in the perfect sheet. A site of Se is empty, and around it Hf–Hf is 4.03, 4.26 and 4.34 Å, against 3.77 Å in the perfect sheet. The two sites are 3.80 Å apart. Of the host's atoms, these have drawn together: Hf–Hf from 3.77 to 3.39 Å. The sheet bends by 0.2 Å across the cell."}]}, {"charge": 0, "method": "HSE06", "net_spin_μB": 0, "structure": "One Hf lies 0.35 Å beyond the sheet's outer plane of atoms, with 2 Se at 2.60 Å and 4 Hf at 2.86 (×2), 3.41 and 4.03 Å. A site of Se is empty, and around it Hf–Hf is 3.74 (×2) and 3.89 Å, against 3.77 Å in the perfect sheet. A site of Se is empty, and around it Hf–Hf is 3.89 and 3.92 (×2) Å, against 3.77 Å in the perfect sheet. The two sites are 3.80 Å apart. The sheet bends by 0.2 Å across the cell.", "Bader_charges_e": ["Hf +0.45"], "one_electron_levels_in_the_gap_eV": {"HSE06": ["0.52: filled, 69% on Hf, 31% on Se", "0.80: filled, 79% on Hf, 21% on Se", "0.95: filled, 66% on Hf, 34% on Se"], "r²SCAN+rVV10 with spin–orbit coupling": ["0.23: filled", "0.35: filled", "0.69: filled"]}, "nearest_atoms": ["Hf 0.18 -0.11 1.86", "Se 0.70 -2.65 1.62", "Se 2.64 0.71 1.63", "Hf -1.07 -1.63 -0.22", "Hf 0.88 1.74 -0.21", "Hf -2.86 1.65 -0.12", "Hf 2.81 -1.62 0.32", "Se 2.74 -3.61 -1.45", "Se 4.50 -0.57 -1.45", "Se -2.84 3.78 1.47", "Se -4.69 0.57 1.47", "Se 0.80 3.76 1.44", "Se -2.86 -2.58 1.44", "Se -1.03 2.76 -1.72", "Se -2.91 -0.49 -1.72", "Se -0.98 -3.81 -1.70", "Se 2.81 2.76 -1.70"], "next_states_found": [{"higher_by_eV": {"HSE06": 0.07}, "net_spin_μB": 2, "structure": "One Hf lies 0.30 Å outwards and 1.36 Å sideways from a site of Se, with 2 Se at 2.64 Å and 4 Hf at 2.85 (×2), 3.43 and 3.96 Å. A site of Se is empty, and around it Hf–Hf is 3.95 and 3.98 (×2) Å, against 3.77 Å in the perfect sheet. The two sites are 3.80 Å apart. The sheet bends by 0.1 Å across the cell."}, {"higher_by_eV": {"HSE06": 0.15}, "net_spin_μB": 4, "structure": "One Hf lies 0.28 Å outwards and 1.31 Å sideways from a site of Se, with 2 Se at 2.65 Å and 4 Hf at 2.87 (×2), 3.50 and 3.93 Å. A site of Se is empty, and around it Hf–Hf is 3.98 and 4.00 (×2) Å, against 3.77 Å in the perfect sheet. The two sites are 3.81 Å apart."}]}, {"charge": -1, "method": "HSE06", "net_spin_μB": 1, "structure": "One Hf lies 0.60 Å beyond the sheet's outer plane of atoms, with 2 Se at 2.58 Å and 4 Hf at 2.85, 2.90, 3.49 and 4.15 Å. A site of Se is empty, and around it Hf–Hf is 3.38 and 3.69 (×2) Å, against 3.77 Å in the perfect sheet. A site of Se is empty, and around it Hf–Hf is 3.69, 3.94 and 4.02 Å, against 3.77 Å in the perfect sheet. The two sites are 3.80 Å apart. Of the host's atoms, these have drawn together: Hf–Hf from 3.77 to 3.38 Å. The sheet bends by 0.2 Å across the cell.", "largest_moments_μB": ["Hf 0.25", "Hf 0.24", "Hf 0.17"], "Bader_charges_e": ["Hf +0.65"], "one_electron_levels_in_the_gap_eV": {"HSE06": ["0.36: up, filled, 71% on Hf, 29% on Se", "0.72: up, filled, 67% on Hf, 33% on Se", "0.76: up, filled, 77% on Hf, 23% on Se", "1.08: up, filled, 66% on Hf, 34% on Se", "0.53: down, filled, 71% on Hf, 29% on Se", "0.77: down, filled, 78% on Hf, 22% on Se", "0.98: down, filled, 67% on Hf, 33% on Se"]}, "charge_correction_eV": 0.33, "nearest_atoms": ["Hf -0.66 1.35 2.05", "Se -2.52 3.06 1.50", "Se 1.24 3.05 1.55", "Hf 1.06 0.99 -0.19", "Hf -0.67 -2.27 0.02", "Hf -2.32 1.01 -0.31", "Hf 3.27 -2.35 0.22", "Hf -0.62 4.09 -0.11", "Se 2.96 -0.08 1.50", "Se -4.22 -0.08 1.43", "Se 1.20 -3.30 1.60", "Se -0.56 -4.38 -1.52", "Se -2.46 -3.28 1.56", "Se 4.94 -1.27 -1.51", "Se 3.13 -4.40 -1.46", "Se -2.44 -1.30 -1.67", "Se 3.13 2.02 -1.67", "Se -0.57 2.12 -1.95"], "next_states_found": [{"higher_by_eV": {"HSE06": 0.16}, "net_spin_μB": 3, "structure": "One Hf lies 0.51 Å outwards and 1.33 Å sideways from a site of Se, with 2 Se at 2.63 Å and 4 Hf at 2.79, 2.94, 3.59 and 3.85 Å. A site of Se is empty, and around it Hf–Hf is 3.62, 3.97 and 4.06 Å, against 3.77 Å in the perfect sheet. The two sites are 3.81 Å apart. Of the host's atoms, these have drawn together: Hf–Hf from 3.77 to 3.40 Å. The sheet bends by 0.2 Å across the cell."}]}], "lowest_neutral_shapes_of_the_search": [{"method": "r²SCAN+rVV10, roughly, in the small cell", "above_the_lowest_eV": 0.0, "net_spin_μB": 0, "structure": "One Hf lies 0.30 Å outwards and 1.37 Å sideways from a site of Se, with 2 Se at 2.61 and 2.63 Å and 4 Hf at 2.84, 2.88, 3.42 and 3.93 Å. A site of Se is empty, and around it Hf–Hf is 3.94 (×2) and 3.96 Å, against 3.75 Å in the perfect sheet. The two sites are 3.80 Å apart."}, {"method": "r²SCAN+rVV10, roughly, in the small cell", "above_the_lowest_eV": 0.06, "net_spin_μB": 0, "structure": "One Hf lies 0.62 Å beyond the sheet's outer plane of atoms, in a hollow, with 2 Se at 2.59 and 2.61 Å and 3 Hf at 2.80, 2.92 and 3.54 Å. A site of Se is empty, and around it Hf–Hf is 3.37, 3.71 and 3.99 Å, against 3.75 Å in the perfect sheet. A site of Se is empty, and around it Hf–Hf is 3.99, 4.29 and 4.33 Å, against 3.75 Å in the perfect sheet. The two sites are 3.80 Å apart. Of the host's atoms, these have drawn together: Hf–Hf from 3.75 to 3.37 Å."}, {"method": "r²SCAN+rVV10, roughly, in the small cell", "above_the_lowest_eV": 0.21, "net_spin_μB": 2, "structure": "One Hf lies 0.56 Å outwards and 1.38 Å sideways from a site of Se, with 2 Se at 2.62 and 2.64 Å and 4 Hf at 2.79, 2.93, 3.58 and 4.01 Å. A site of Se is empty, and around it Hf–Hf is 3.69, 4.01 and 4.06 Å, against 3.75 Å in the perfect sheet. The two sites are 3.80 Å apart."}, {"method": "r²SCAN+rVV10, roughly, in the small cell", "above_the_lowest_eV": 0.32, "net_spin_μB": 0, "structure": "One Hf lies 0.05 Å inwards and 1.36 Å sideways from a site of Se, with 3 Se at 2.62 (×2) and 2.78 Å and 4 Hf at 2.88, 2.94, 3.29 and 3.66 Å. A site of Se is empty, and around it Hf–Hf is 3.37, 3.60 and 3.77 Å, against 3.75 Å in the perfect sheet. The two sites are 3.80 Å apart. Of the host's atoms, these have drawn together: Hf–Hf from 3.75 to 3.37 Å."}], "run_times": ["r²SCAN+rVV10 single point in our DFT code (36 atoms): 17 s on 4 vCPUs (AMD EPYC).", "r²SCAN+rVV10 rough relaxations of the search, up to eight in turn, in our DFT code, 21 runs (35 atoms): 103 to 5,877 s each on 4 vCPUs (AMD EPYC 9755).", "relaxations with a learned potential, and not DFT (35 atoms): 5 s on one shared H100.", "r²SCAN+rVV10 single point in our DFT code, 5 runs (107 to 108 atoms): 53 to 503 s each on 16 vCPUs (AMD EPYC, AMD EPYC 9755).", "r²SCAN+rVV10 relaxation in our DFT code, 26 runs (107 atoms): 244 to 2,486 s each on 16 vCPUs (AMD EPYC 9755, Intel Xeon 6975P-C, Intel Xeon Platinum 8488C).", "HSE06 single point in our DFT code (108 atoms): 14 s on one H200.", "HSE06 relaxation in our DFT code, 18 runs (107 atoms): 15 to 89 s each on one H100.", "HSE06 search for a lower electronic state in our DFT code, 5 runs (107 atoms): 55 to 116 s each on one H100.", "r²SCAN+rVV10 search for a lower electronic state in our DFT code, 5 runs (107 atoms): 853 to 5,061 s each on 16 vCPUs (AMD EPYC 9755).", "screened hybrid single point in our DFT code (108 atoms): 35 s on one H200.", "screened hybrid single point with a search for a lower electronic state in our DFT code, 5 runs (107 atoms): 93 to 244 s each on one H100.", "rev-vdW-DF2 single point in our DFT code (108 atoms): 38 s on 16 vCPUs (AMD EPYC).", "rev-vdW-DF2 relaxation with a search for a lower electronic state in our DFT code, 5 runs (107 atoms): 309 to 1,006 s each on 16 vCPUs (AMD EPYC 9755, Intel Xeon 6975P-C).", "r²SCAN+rVV10 spin–orbit single point in our DFT code (108 atoms): 21 s on one H100.", "r²SCAN+rVV10 spin–orbit single point with a search for a lower electronic state in our DFT code, 3 runs (107 atoms): 75 to 91 s each on one H100."]}